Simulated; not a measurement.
{"formula": "Fe6RhIr", "space_group": "P4/mmm", "property": "Mössbauer parameters", "of": {"nucleus": "193Ir"}, "method": {"name": "r²SCAN", "program": "dft", "known_error": "These runs use the DFT code's usual PAW data, as the ground state did."}, "notes": ["The hyperfine field rests on the calculated magnetic order, leaves out its orbital and dipolar parts, which can be as large, and isn't given as a value. It has hardly been tested at this nucleus, and may be several times off.", "Spin–orbit coupling is left out, which can move the gradients at and beside Ir. In our tests it moved some heavy elements' by next to nothing, and Bi's in Bi₂Se₃ by over half.", "The gradients are those of the magnetic state, whose order, uneven filling of the orbitals or slight distortion can give a site a gradient or an asymmetry that the structure's symmetry forbids.", "The remaining notes are on the crystal's structure and ground state.", "r²SCAN puts the magnetic metals Cr, Fe and Co too low in energy beside many of their compounds, so one that has been made can seem unstable, most of all where that element is among its competing phases.", "The magnetic orders were compared without spin–orbit coupling, which is strong on Rh and Ir, and can change which is lowest.", "r²SCAN can give a metal moments that are too large, or that the real one lacks, and can choose the wrong order."], "structure": {"cell": {"a": 4.154, "c": 5.867}, "sites": [["Fe", "1a", 0, 0, 0], ["Fe", "1d", 0.5, 0.5, 0.5], ["Fe", "4i", 0, 0.5, 0.2507], ["Rh", "1b", 0, 0, 0.5], ["Ir", "1c", 0.5, 0.5, 0]], "relaxed_in": "r²SCAN", "starting_structure": "a calculated one from the Open Quantum Materials Database"}, "values": {"sites": {"Ir": {"isomer_shift_mm_per_s": 0.75, "quadrupole_splitting_mm_per_s": -0.09, "Vzz_1e21_V_per_m2": -0.55, "asymmetry": 0, "Vzz_axis": "along c", "contact_hyperfine_field_T": null}}}, "ground_state": {"method": "r²SCAN", "program": "dft", "energy_above_hull_meV_per_atom": 13, "magnetic_order": "ferromagnetic"}, "notes_on_the_results": {"notes": ["The parameters are for atoms at rest. Velocities are for the γ ray of 73 keV. The splitting has the sign of eQVzz, for the ground level's tabulated quadrupole moment Q of +751 mb (Stone, IAEA, INDC(NDS)-0833, 2021).", "At Ir, a coarser mesh of k-points changes the quadrupole splitting by 0.01 mm/s.", "At Ir the calculation gives a contact hyperfine field of −203.7 T, counted as positive along the crystal's net spin moment.", "By Löwdin's projections in the DFT code, Ir's d orbitals hold 8.16 electrons, and dxy + dx²−y² − (dxz + dyz)/2 − dz² is +0.01, with z along the axis of Vzz. These counts move charge from anions to cations, so they compare only between sites with like neighbours, and to about 0.03 electron. A positive imbalance makes Vzz more positive, but uneven p orbitals, which aren't counted, often outweigh it.", "The isomer shift is against Ir metal, from the density at the nucleus by a straight line that is fitted to the measured shifts of 7 sites. So few sites make the known error itself unsure, and five of them are complex ions, which we calculated in salts of our own choice."]}, "run_times": {"this_property": ["r²SCAN single point with electric field gradients (8 atoms, 3,920 k-points, spin-polarised): 49 s on 16 vCPUs (Intel Xeon).", "r²SCAN single point with electric field gradients on a coarser k-mesh as a check (8 atoms, 1,792 k-points, spin-polarised): 3.1 min on 4 vCPUs (Intel Xeon).", "r²SCAN single point (8 atoms, 864 k-points, spin-polarised): 70 s on 4 vCPUs (AMD EPYC).", "Together these used 30 vCPU-minutes."]}}